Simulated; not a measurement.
{"material": "amorphous SiO₂/largely crystalline HfO₂ with an oxide layer of 50% Al and 50% Ta", "family": "dipole layers between amorphous silica and largely crystalline hafnia", "design": {"dopant": "Ta", "codopant": "Al", "share": 50}, "added_cations_1e14_per_cm2": {"Al": 3.63, "Ta": 3.63}, "method": "Learned potentials made this structure. NEP89 quenched the two films, and PET-MAD relaxed them, and then, with every mass set to 25 u, melted the middle of the stack at 5000 K, held it at 3200 K for 4.5 ps, cooled it to 1400 K in 9 ps and then to 100 K, and relaxed it. r²SCAN at 500 eV (PAW, Γ point, dipole correction) then relaxed it for up to 12 steps, towards 0.12 eV/Å. Atoms tagged 0 stayed where the potentials put them, and those tagged 2 moved as one body. The undoped stacks' and crystalline oxides' values were calculated beforehand in the DFT code, with the same PAW files. A threshold shift is the vacuum step of a blank, which is the same stack with a layer of HfO₂, less this stack's.", "check_against_measurements": "This method missed its check: for six elements, differences between mean shifts were 0.32 V off, where 0.25 was allowed and predicting no change gives 0.44. That supports a large change's direction, and not its size. The other quantities are unchecked. Measured with Al alone, in other stacks: +40 mV for each 10¹⁴/cm² (Suarez-Segovia et al., IEEE Electron Device Letters), and +0.12 V for 0.56 nm of its oxide (Zheng et al., IEEE Transactions on Electron Devices, 2022).", "limits": "There is no silicon channel, gate metal or fixed charge, and the layer was put at the interface by hand. The potentials have no explicit long-range electrostatics. PET-MAD's energies favour large dipoles more than r²SCAN's do, so it probably exaggerates differences between layers. The slab's free faces can set its gap. The melt's height is fixed by an assumed volume for each oxide, which the added thickness mostly repeats.", "note": "This is one small glass. Its step scatters from glass to glass by 0.6 to 1.2 V, depending on the layer, so only the mean of many is a prediction. A state's shares are as the DFT code divides it among the atoms, and another division would give other shares.", "zero_of_the_shifts": "The blank only adds HfO₂ to HfO₂, which should shift nothing, yet its vacuum step lies 0.26 ± 0.05 V from that of the stack with no layer, for an unknown cause. So the zero of these shifts is unsure by about that much, and those from the blank were mostly more negative than the measured ones.", "threshold_shift_of_all_cells_V": {"mean": 0.101, "standard_error": 0.066, "cells": 125, "mean_from_the_stack_with_no_layer": 0.368}, "r2SCAN": {"vacuum_step_hafnia_less_silica_eV": -0.831, "slab_gap_eV": 3.97, "highest_filled_state_shares": {"O": 0.95, "Si": 0.0, "Hf": 0.03, "Al": 0.02, "Ta": 0.0}, "lowest_empty_state_shares": {"O": 0.38, "Si": 0.0, "Hf": 0.16, "Al": 0.01, "Ta": 0.44}, "threshold_shift_V": 0.283, "largest_force_left_eV_per_angstrom": 0.098, "dopants": {"Al": {"effective_coordination_number": 3.88, "oxygen_bond_angstrom": 1.765, "share_of_its_oxygens_on_Si": 0.08, "share_of_its_oxygens_on_Hf": 0.62}, "Ta": {"effective_coordination_number": 4.97, "oxygen_bond_angstrom": 1.939, "share_of_its_oxygens_on_Si": 0.16, "share_of_its_oxygens_on_Hf": 0.63}}, "Si_O_Si_bridges": 46, "oxygens_on_one_Si": 4, "O_O_bonds": 0}, "structure_from_the_learned_potentials": {"cell_angstrom": [10.5, 10.5, 29.0], "elements": "O O Si Si O O O O O Si O O O Si Si Si O O Si O Si O O Si O Si O Si O O O O O O O Si Si O Si O Si Si Si O O O Si Si O Si O O O O Si O O Si O O O O O O Si O O O O O Si O Hf O O O O Hf Hf Hf O O O O O Hf O Hf O Hf O O O O Hf Hf O O Hf O O O Hf Hf Hf O O O O Hf O O Hf O O Hf Hf O O O O O O O O Hf O Hf O O O O Hf O O O Hf Hf O Hf O O Hf O O Al O Al O O Al Ta O O Al O O O Ta O O Ta O O O Ta O O", "tags": "010111000101001111101011001110110110000000100001010000011011101101010011221212221111212121112222121211121222112221121122122111121112122122211212111111111111111111111111", "positions_angstrom": [[4.548, 9.423, 6.245], [9.824, 3.462, 9.328], [1.286, 8.733, 8.854], [0.574, 2.492, 9.727], [4.005, 1.754, 12.862], [3.501, 0.741, 10.503], [8.358, 1.677, 8.415], [8.595, 7.397, 7.709], [8.01, 4.345, 7.52], [4.495, 6.389, 10.255], [7.079, 8.586, 5.756], [0.229, 1.41, 10.892], [4.397, 6.359, 8.632], [4.321, 5.8, 7.136], [5.391, 8.492, 12.03], [3.445, 0.425, 12.108], [8.775, 8.511, 10.02], [0.196, 7.487, 15.59], [9.485, 5.697, 11.51], [0.946, 1.65, 8.397], [9.354, 7.267, 9.126], [2.76, 8.645, 8.167], [5.931, 1.251, 9.64], [4.918, 2.983, 12.349], [8.089, 6.135, 5.529], [7.242, 4.876, 6.176], [7.018, 8.774, 12.02], [4.407, 1.836, 9.722], [4.523, 9.761, 12.487], [6.336, 0.711, 5.273], [4.745, 7.966, 10.63], [3.126, 5.737, 10.843], [6.229, 2.314, 7.313], [8.806, 9.345, 17.906], [2.18, 3.841, 12.575], [0.662, 1.818, 6.787], [0.393, 9.435, 6.18], [3.767, 2.085, 8.247], [6.037, 2.273, 5.715], [2.039, 2.406, 6.211], [8.977, 3.139, 7.984], [6.831, 1.205, 8.313], [0.6, 10.418, 11.44], [0.237, 0.528, 5.88], [6.647, 10.227, 7.692], [4.456, 2.57, 5.574], [3.451, 2.866, 6.83], [8.632, 8.555, 11.64], [1.895, 8.942, 5.738], [1.931, 4.685, 11.246], [9.952, 2.892, 6.702], [6.951, 3.549, 5.204], [3.434, 4.455, 7.112], [9.718, 8.455, 5.586], [8.378, 7.651, 6.121], [4.616, 3.106, 10.739], [1.752, 3.543, 10.087], [3.227, 8.516, 6.593], [9.746, 9.709, 12.077], [8.865, 2.152, 14.498], [1.882, 0.102, 12.463], [3.613, 6.975, 6.265], [4.672, 4.432, 13.074], [5.768, 5.729, 11.134], [6.135, 9.835, 6.195], [8.966, 5.93, 9.968], [0.512, 7.299, 9.031], [9.078, 7.111, 12.262], [0.296, 9.447, 7.793], [5.799, 5.492, 6.57], [5.682, 5.689, 12.789], [1.232, 9.491, 10.263], [1.405, 0.243, 22.267], [5.24, 8.998, 21.787], [3.365, 5.563, 18.536], [0.036, 0.247, 23.739], [5.928, 7.2, 20.066], [9.242, 1.993, 23.367], [1.404, 7.244, 22.265], [9.242, 8.992, 23.369], [9.121, 3.913, 19.589], [1.192, 10.45, 20.184], [1.154, 3.817, 20.082], [4.953, 6.017, 15.407], [5.285, 7.246, 23.746], [5.238, 5.293, 19.609], [8.097, 0.243, 23.795], [2.218, 7.194, 18.489], [2.517, 1.993, 21.983], [10.016, 5.662, 19.765], [0.499, 6.091, 18.022], [1.238, 1.78, 18.414], [0.037, 7.246, 23.74], [8.097, 3.744, 23.794], [3.989, 8.992, 23.37], [6.653, 7.244, 22.272], [1.139, 7.276, 20.186], [10.49, 5.499, 21.782], [0.088, 5.554, 16.043], [7.765, 1.994, 21.983], [9.15, 0.415, 19.842], [2.829, 7.508, 16.554], [10.17, 2.252, 19.631], [1.404, 3.744, 22.266], [2.465, 0.112, 18.618], [8.096, 7.243, 23.796], [5.285, 0.245, 23.744], [7.766, 5.494, 21.982], [7.487, 0.292, 16.278], [5.175, 2.093, 19.582], [7.767, 8.993, 21.983], [5.285, 3.745, 23.746], [3.989, 5.493, 23.372], [2.152, 5.432, 14.863], [0.243, 0.265, 15.559], [3.99, 1.992, 23.372], [1.297, 9.129, 15.786], [0.857, 3.838, 17.053], [10.49, 8.998, 21.783], [5.239, 5.498, 21.788], [9.18, 1.817, 17.706], [0.036, 3.745, 23.738], [2.844, 3.744, 23.794], [3.645, 2.136, 17.785], [4.064, 0.399, 19.792], [2.354, 3.613, 18.456], [6.589, 0.366, 20.078], [6.654, 0.242, 22.272], [8.662, 5.284, 16.138], [6.397, 3.738, 20.166], [1.051, 8.999, 18.002], [2.845, 0.243, 23.794], [10.141, 9.021, 19.602], [10.49, 1.998, 21.781], [2.518, 8.994, 21.979], [3.92, 3.618, 19.858], [9.241, 5.493, 23.368], [6.653, 3.744, 22.272], [5.238, 1.999, 21.788], [10.422, 2.158, 15.959], [6.213, 5.333, 17.799], [2.844, 7.243, 23.793], [5.292, 9.105, 19.674], [2.517, 5.494, 21.981], [6.446, 1.911, 17.949], [3.434, 1.489, 16.058], [9.036, 7.343, 19.829], [7.465, 9.03, 16.713], [2.567, 8.436, 14.24], [6.533, 2.72, 12.678], [6.472, 1.813, 16.12], [6.774, 5.649, 16.075], [6.857, 3.516, 15.44], [3.506, 8.629, 18.99], [1.762, 3.776, 14.222], [6.32, 9.446, 18.017], [2.788, 10.415, 16.59], [6.98, 5.442, 13.736], [7.897, 3.506, 13.718], [5.029, 7.213, 13.115], [0.593, 5.573, 11.461], [7.822, 0.51, 18.387], [4.985, 1.466, 15.4], [8.877, 4.397, 12.282], [0.055, 3.943, 14.664], [3.347, 6.876, 14.916], [2.109, 2.362, 15.227], [7.15, 7.5, 16.021]]}, "structure_after_r2SCAN": {"cell_angstrom": [10.5, 10.5, 29.0], "elements": "O O Si Si O O O O O Si O O O Si Si Si O O Si O Si O O Si O Si O Si O O O O O O O Si Si O Si O Si Si Si O O O Si Si O Si O O O O Si O O Si O O O O O O Si O O O O O Si O Hf O O O O Hf Hf Hf O O O O O Hf O Hf O Hf O O O O Hf Hf O O Hf O O O Hf Hf Hf O O O O Hf O O Hf O O Hf Hf O O O O O O O O Hf O Hf O O O O Hf O O O Hf Hf O Hf O O Hf O O Al O Al O O Al Ta O O Al O O O Ta O O Ta O O O Ta O O", "tags": "010111000101001111101011001110110110000000100001010000011011101101010011221212221111212121112222121211121222112221121122122111121112122122211212111111111111111111111111", "positions_angstrom": [[4.548, 9.423, 6.245], [9.829, 3.491, 9.31], [1.286, 8.733, 8.854], [0.6, 2.55, 9.7], [3.99, 1.866, 12.834], [3.47, 0.839, 10.483], [8.358, 1.677, 8.415], [8.595, 7.397, 7.709], [8.01, 4.345, 7.52], [4.488, 6.482, 10.232], [7.079, 8.586, 5.756], [0.259, 1.488, 10.875], [4.397, 6.359, 8.632], [4.321, 5.8, 7.136], [5.401, 8.619, 11.936], [3.443, 0.534, 12.084], [8.807, 8.585, 9.984], [0.186, 7.909, 15.381], [9.489, 5.809, 11.484], [0.946, 1.65, 8.397], [9.355, 7.311, 9.119], [2.76, 8.645, 8.167], [5.931, 1.268, 9.64], [4.93, 3.092, 12.351], [8.089, 6.135, 5.529], [7.242, 4.876, 6.176], [7.028, 8.866, 11.947], [4.424, 1.896, 9.723], [4.572, 9.904, 12.4], [6.336, 0.711, 5.273], [4.745, 8.073, 10.547], [3.112, 5.854, 10.824], [6.229, 2.314, 7.313], [8.765, 9.703, 17.784], [2.157, 3.943, 12.512], [0.662, 1.818, 6.787], [0.393, 9.435, 6.18], [3.767, 2.085, 8.247], [6.037, 2.273, 5.715], [2.039, 2.406, 6.211], [8.977, 3.139, 7.984], [6.831, 1.205, 8.313], [0.615, 10.491, 11.404], [0.237, 0.528, 5.88], [6.647, 10.227, 7.692], [4.456, 2.57, 5.574], [3.451, 2.866, 6.83], [8.648, 8.658, 11.601], [1.895, 8.942, 5.738], [1.922, 4.784, 11.184], [9.952, 2.892, 6.702], [6.951, 3.549, 5.204], [3.434, 4.455, 7.112], [9.718, 8.455, 5.586], [8.378, 7.651, 6.121], [4.658, 3.177, 10.723], [1.762, 3.637, 10.022], [3.227, 8.516, 6.593], [9.744, 9.819, 12.039], [8.843, 2.416, 14.556], [1.884, 0.193, 12.434], [3.613, 6.975, 6.265], [4.652, 4.563, 13.032], [5.76, 5.841, 11.097], [6.135, 9.835, 6.195], [8.931, 5.994, 9.96], [0.512, 7.299, 9.031], [9.111, 7.227, 12.231], [0.296, 9.447, 7.793], [5.799, 5.492, 6.57], [5.644, 5.829, 12.743], [1.23, 9.523, 10.249], [1.354, 0.662, 22.119], [5.189, 9.416, 21.64], [3.316, 5.963, 18.424], [-0.015, 0.665, 23.592], [5.868, 7.612, 19.933], [9.191, 2.411, 23.22], [1.353, 7.662, 22.118], [9.191, 9.41, 23.222], [9.13, 4.289, 19.45], [1.12, 10.963, 20.009], [1.147, 4.15, 19.921], [4.902, 6.275, 15.318], [5.234, 7.665, 23.598], [5.196, 5.706, 19.477], [8.046, 0.661, 23.648], [2.16, 7.588, 18.339], [2.466, 2.412, 21.836], [9.962, 6.074, 19.615], [0.38, 6.588, 17.859], [1.131, 2.17, 18.068], [-0.014, 7.664, 23.593], [8.045, 4.162, 23.646], [3.938, 9.41, 23.223], [6.602, 7.662, 22.124], [1.08, 7.686, 20.038], [10.438, 5.917, 21.635], [0.074, 5.988, 15.883], [7.714, 2.412, 21.836], [9.091, 0.781, 19.731], [2.764, 7.794, 16.41], [10.158, 2.612, 19.478], [1.353, 4.162, 22.119], [2.431, 0.506, 18.464], [8.045, 7.661, 23.649], [5.234, 0.664, 23.597], [7.714, 5.913, 21.835], [7.444, 0.641, 16.176], [5.132, 2.488, 19.46], [7.716, 9.411, 21.836], [5.234, 4.164, 23.598], [3.938, 5.911, 23.224], [2.081, 5.81, 14.594], [0.289, 0.651, 15.474], [3.939, 2.41, 23.225], [1.329, 9.504, 15.637], [0.946, 4.378, 16.922], [10.439, 9.416, 21.636], [5.188, 5.916, 21.641], [9.112, 2.202, 17.613], [-0.015, 4.163, 23.591], [2.793, 4.162, 23.646], [3.621, 2.486, 17.7], [4.002, 0.796, 19.676], [2.364, 4.01, 18.321], [6.534, 0.75, 19.946], [6.603, 0.661, 22.125], [8.652, 5.715, 15.993], [6.355, 4.151, 20.015], [1.026, 9.41, 17.85], [2.794, 0.661, 23.647], [10.091, 9.408, 19.459], [10.438, 2.416, 21.634], [2.467, 9.412, 21.832], [3.891, 4.022, 19.736], [9.19, 5.912, 23.221], [6.602, 4.162, 22.124], [5.187, 2.417, 21.64], [10.498, 2.517, 15.989], [6.208, 5.744, 17.691], [2.793, 7.661, 23.646], [5.218, 9.501, 19.539], [2.466, 5.912, 21.834], [6.41, 2.268, 17.839], [3.456, 1.858, 15.96], [8.978, 7.745, 19.728], [7.415, 9.392, 16.594], [2.661, 8.797, 14.133], [6.535, 2.874, 12.711], [6.482, 2.176, 16.029], [6.758, 6.015, 15.961], [6.874, 3.874, 15.425], [3.44, 9.038, 18.826], [1.718, 4.093, 14.147], [6.279, 9.807, 17.901], [2.845, 10.765, 16.453], [6.96, 5.675, 13.663], [7.903, 3.728, 13.719], [4.98, 7.361, 13.018], [0.592, 5.677, 11.407], [7.769, 0.869, 18.284], [4.995, 1.901, 15.291], [8.871, 4.53, 12.249], [0.015, 4.25, 14.61], [3.337, 7.186, 14.764], [2.124, 2.746, 15.201], [7.064, 7.884, 15.867]]}, "run_times": ["melt and quench of 2 cells with the learned potential PET-MAD, 64 runs (168 atoms): 2,241 to 5,120 s each on 4 vCPUs (AMD EPYC, Intel Xeon).", "r²SCAN relaxation, 128 runs (168 atoms): 85 to 1,260 s each on 16 vCPUs (AMD EPYC, Intel Xeon).", "HSE06 single point, 3 runs (168 atoms): 426 to 1,190 s each on 16 vCPUs (AMD EPYC, Intel Xeon)."]}